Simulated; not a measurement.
{"formula": "LaY3Sc", "space_group": "C2/c", "property": "relaxed structure and formation energy", "method": {"name": "r²SCAN", "program": "dft", "known_error": "On alloys and other crystals with few anions or none in our tests, it missed measured formation enthalpies by 0.05 eV per atom and volumes by 1.5% on average. Its competing phases and elements may have used any of our builds. Put on one zero, their energies agreed within 0.13 meV per atom in nine of ten, but about one magnetic run in fifty ended in another state."}, "notes": ["A learned potential took the relaxation's first steps, and DFT finished it. No distortion of lower symmetry was looked for, except any that an order of spins or orbitals brings, so the crystal may be unstable against one.", "The hull is built from a list of measured and predicted phases of these elements, in the same method. Most of those were relaxed by a learned potential and then loosely by DFT, which in a few left the potential's cell as it was.", "In our tests the cohesive energies of 22 transition metals missed by 0.4 eV per atom on average, and a compound carries its elements' errors in proportion.", "The states at the Fermi level are averaged over about 0.1 eV.", "A label such as La1 counts that element's sites, in the structure's order.", "The formation energy is relative to double hcp La, hcp Y (ferromagnetic in r²SCAN, unlike the real metal; the moments lower that metal by about 40 meV per Y atom) and hcp Sc (ferromagnetic in r²SCAN, unlike the real metal; the moments lower that metal by about 40 meV per Sc atom).", "Our list of phases has no other structure of this formula, so none was compared."], "caution": "Some of these results are doubtful; see the notes after them.", "values": {"formation_energy_eV_per_atom": 0.091, "energy_above_hull_meV_per_atom": 91, "cohesive_energy_eV_per_atom": 3.97, "band_gap_eV": 0.0, "states_at_fermi_level_per_eV_per_atom": 0.88, "unenhanced_sommerfeld_coefficient_mJ_per_K2_per_mol_of_atoms": 2.07, "density_g_per_cm3": 4.59, "volume_Å3_per_atom": 32.58, "magnetic_order": "antiferromagnetic", "kind_of_order_is_decided_in_this_method": false, "net_moment_μB_per_formula_unit": 0.0, "dimensions_of_bonding": 3, "is_polar": false, "nearest_neighbours_Å": {"Y–Sc": 3.21, "La–La": 3.47}, "neighbours": {"La1": "5 La (1 at 3.47, 2 at 3.57 and 2 at 3.92 Å) and 8 Y at 3.68 to 3.93 Å", "La2": "3 La (1 at 3.47 and 2 at 3.57 Å) and 8 Y at 3.50 to 3.92 Å", "Y1": "2 Sc at 3.21 and 3.59 Å, 7 Y at 3.41 to 3.96 Å and 3 La (1 at 3.50, 1 at 3.52 and 1 at 3.78 Å) [anticuboctahedron]", "Y2": "3 Sc (1 at 3.27, 1 at 3.45 and 1 at 3.48 Å), 3 La (1 at 3.53, 1 at 3.68 and 1 at 3.79 Å) and 6 Y at 3.55 to 3.96 Å", "Y3": "3 Sc (1 at 3.28, 1 at 3.31 and 1 at 3.45 Å), 6 Y at 3.41 to 3.85 Å and 2 La at 3.92 and 3.93 Å", "Sc": "8 Y at 3.21 to 3.59 Å and 2 Sc at 3.65 Å"}, "lowest_mixture_of_other_formulas": [{"formula": "Y", "share_of_atoms": 0.6}, {"formula": "La", "share_of_atoms": 0.2}, {"formula": "Sc", "share_of_atoms": 0.2}], "energy_above_that_mixture_meV_per_atom": 91}, "structure": {"cell": {"a": 20.028, "b": 9.867, "c": 6.61, "beta": 94.06}, "sites": [["La", "4e", 0, 0.107, 0.25], ["La", "4e", 0, 0.7554, 0.25], ["Y", "8f", 0.0763, 0.4464, 0.3982], ["Y", "8f", 0.1501, 0.0966, 0.6056], ["Y", "8f", 0.169, 0.2609, 0.0853], ["Sc", "8f", 0.2176, 0.421, 0.6558]], "relaxed_in": "r²SCAN", "before_relaxation": {"source": "a calculated one from the Alexandria database", "space_group": "C2/c", "cell": {"a": 19.77, "b": 9.89, "c": 6.549, "beta": 94.47}, "sites": [["La", "4e", 0, 0.1023, 0.25], ["La", "4e", 0, 0.7551, 0.25], ["Y", "8f", 0.0762, 0.4454, 0.4013], ["Y", "8f", 0.1524, 0.1005, 0.604], ["Y", "8f", 0.1673, 0.2572, 0.0928], ["Sc", "8f", 0.2155, 0.4285, 0.6765]]}}, "notes_on_the_results": {"notes": ["The magnetic order is undecided, since the lowest states are too close to rank with confidence. DFT often gives a metal weak moments that the real one lacks, so this one's may not be real."]}, "run_times": {"relaxation_and_ground_state": ["The learned potential PET-MAD, first guess at the structure, which DFT may not use (20 atoms): 12 s on 4 vCPUs (AMD EPYC).", "r²SCAN single point (20 atoms, 18 k-points, spin-polarised): 3.2 min on 4 vCPUs (Intel Xeon).", "r²SCAN single point, 58 runs: from 17 s (20 atoms, 75 k-points, light settings) to 9.7 min (20 atoms, 75 k-points, spin-polarised, light settings) on 16 vCPUs, summing to 4.2 h.", "r²SCAN relaxation, 2 runs (20 atoms, 64 k-points, spin-polarised): 5.0 min (6 steps) and 18 min (5 steps) on 16 vCPUs (Intel Xeon).", "r²SCAN single point with band energies (40 atoms, 72 k-points, bands at 92 k-points, spin-polarised): 9.5 min on 16 vCPUs (Intel Xeon).", "Together these used 76 vCPU-hours."]}}